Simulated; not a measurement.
{"formula": "Cu2C2N3H2Br2", "space_group": "C2/c", "property": "lattice thermal conductivity", "of": {"temperature_K": 300}, "method": {"name": "the phonons' Boltzmann equation with three-phonon, four-phonon and isotope scattering but none by spins, and wave-like tunnelling between branches, on forces from r²SCAN", "program": "The DFT code, phono3py 4.13 and FourPhonon 1.3, with our own scripts for the force constants", "known_error": "In our tests near 300 K, some in PBEsol, crystals that were too anharmonic for this method or had imaginary modes came out at 0.3 to 4 times the measured value."}, "notes": ["An element's sites are numbered in the order in which the structure lists them.", "Wavevectors q are in the reciprocal axes of the conventional cell. After ≡ comes the shortest equivalent one.", "The remaining notes are on the crystal's structure and ground state.", "r²SCAN binds monovalent Cu in halides too weakly against divalent Cu and the metal, by 0.3 to 0.5 eV for each Cu atom in our tests against measurement. So it makes the real CuCl, CuBr and CuI unstable, and halides with less Cu too stable.", "r²SCAN can choose the wrong magnetic order, or give one to a crystal that really has none."], "caution": "Some of these results are doubtful; see the notes after them.", "values": {}, "structure": {"cell": {"a": 9.761, "b": 12.402, "c": 7.018, "beta": 131.25}, "sites": [["Cu", "4a", 0, 0, 0], ["Cu", "4e", 0, 0.4552, 0.25], ["C", "8f", 0.0062, 0.2321, 0.4062], ["N", "4e", 0, 0.2994, 0.25], ["N", "8f", 0.0038, 0.1299, 0.3506], ["H", "8f", 0.012, 0.2578, 0.5578], ["Br", "8f", 0.2391, 0.4246, 0.0484]], "relaxed_in": "r²SCAN", "starting_structure": "a measured one from the Crystallography Open Database"}, "ground_state": {"method": "r²SCAN", "program": "dft", "energy_above_hull_meV_per_atom": 151, "magnetic_order": "antiferromagnetic"}, "notes_on_the_results": {"notes": ["The conductivity isn't settled, since the calculation gives its phonons a mean width of 12.6% of their frequencies, which is too wide for the method, whose limit is 8%. That width may be the method's error, since the crystal has stiff bonds, with phonons up to 3259 cm⁻¹, and where such bonds swing, as in a molecular ion, this method can overstate four-phonon scattering. Without four-phonon scattering, whose calculated rates are unsure once they are so high, the mean width would be 4.8%. The fitted force constants give no imaginary phonon.", "The solution itself came to 0.83 W/(m K), as a mean over directions. That and the figures below may be far off, and count as no values. In our tests, crystals that were too anharmonic mostly came out at 0.4 to 0.9 times their measured conductivities, but CuI at 4 times. The force constants were fitted to the forces in 36 randomly displaced supercells, with Born charges found by perturbation theory with PBEsol+U, on the crystal as relaxed in that, with a U of 7 eV on Cu.", "By direction, the solution came to 0.69 W/(m K) along a, 0.76 along b and 1.26 along c, and its principal values are 0.45, 0.76 and 1.28. The lowest lies 9° from the normal to b and c.", "The forces are those of the antiferromagnetic state that was calculated, at 0 K. Its spins then have less symmetry than the crystal, so the fit averages the force constants over their domains, and misses the harmonic forces by 7.8%. Heat that the spins carry is left out, and so is their scattering of phonons. That scattering would lower the lattice's part, above all where the spins are disordered. In our test at 300 K, MnF₂, MnO and MnTe, and NiO and Fe₂O₃ with a U, came out at 0.7 to 1.4 times their measured conductivities, but Cr₂O₃ at 3.4 times.", "The heat capacity is 1.68 MJ/(m³ K). In displacements as large as classical thermal motion's, the cubic forces are 11% of the harmonic ones. The strongest bonds set that figure, which says little of a loosely held atom. Over all the modes, most of which carry little heat, the phonons' widths are on average 12.6% of their frequencies, and would be 4.8% without four-phonon scattering. Four-phonon collisions make 31% of the scattering of those that carry the heat.", "Half of the heat is carried by phonons below 46 cm⁻¹, and nine tenths below 323, in a spectrum that reaches 3259 and whose widest gap runs from 1531 to 3254. Half is carried by free paths of over 1.8 nm, in modes that hold 4.9% of the heat capacity. Half is carried by phonons that are faster than 1.3 km/s, and half by those that live longer than 1.6 ps. These medians follow whichever modes still carry the heat, so more scattering can raise them. Those figures are of the mean over directions. In the worst one, half of the heat is carried by modes that hold 0.63% of the heat capacity, and the carriers' velocities have a median component that way of 1.1 km/s, and their lifetimes a median of 2.6 ps. In the best, those are 5.5%, 1.1 km/s and 1.2 ps.", "By frequency, in steps of 50 cm⁻¹ from zero, the shares of the heat are 52, 17, 6, 3, 2, 6, 9 and 6%. By branch, counted from the lowest at each wavevector, the first 6 carry 13, 17, 8, 14, 2 and 1%, and the other 60 together 46%.", "These are the 8 modes with the largest shares of the heat on this mesh of 350 wavevectors, each with its number of equivalent wavevectors, its frequency, speed and lifetime, and their joint share: branch 4 at q = (1/5, 0, 0), ×2, 30 cm⁻¹, 3.1 km/s, 11 ps, 4.6%; branch 4 at q = (1/5, 1/5, 0), ×4, 33 cm⁻¹, 2.4 km/s, 5.2 ps, 2.1%; branch 2 at q = (0, 1/5, 0), ×2, 10 cm⁻¹, 1.8 km/s, 21 ps, 1.8%; branch 1 at q = (0, 1/5, 1/7), ×4, 19 cm⁻¹, 2.1 km/s, 4.7 ps, 1.4%; branch 2 at q = (1/5, 1/5, 0), ×4, 20 cm⁻¹, 1.8 km/s, 5.9 ps, 1.2%; branch 2 at q = (1/5, 0, 0), ×2, 13 cm⁻¹, 1.6 km/s, 12 ps, 1.2%; branch 2 at q = (0, 1/5, 1/7), ×4, 19 cm⁻¹, 1.8 km/s, 5.3 ps, 1.2%; branch 2 at q = (0, 0, 1/7), ×2, 16 cm⁻¹, 1.8 km/s, 8.4 ps, 1.2%. The modes nearest Γ also stand for the longer waves that the mesh misses, so their shares, and those of the lowest frequencies, depend on the mesh. The four-phonon rates are sampled at random, so the lifetime and share of a mode that is scattered mostly that way can be far off.", "It would be 30% higher without four-phonon scattering, the same with one isotope of each element, and the same by relaxation times, which treat every collision as resisting the flow. Tunnelling between modes gives 56% of it, or 0.47 W/(m K), which is left out of the shares of the heat above. Our own correction for the longest sound waves, which phono3py's mesh samples poorly, gives 4% of the conductivity. In grains of 100 nm, whose walls scatter every phonon, it is 0.81 W/(m K), or 98% as much. That includes 0.47 W/(m K) of tunnelling, which was calculated again with the walls' scattering added to the modes' widths. Of the heat in those grains, tunnelling aside, half is carried below 53 cm⁻¹ and nine tenths below 327, and the lowest three branches carry 37%. With tunnelling, the conductivity within such a grain is 0.67 W/(m K) along a, 0.75 along b and 1.24 along c. Tunnelling isn't calculated again for the mean values without four-phonon scattering and with one isotope of each element, but is held at 0.47 W/(m K).", "By the fitted force constants, the lowest optical mode at Γ is 22 cm⁻¹, with 49% of its kinetic energy on Cu (49% on Cu2) and 41% on Br; and the lowest mode of the waves that double the cell, at the zone-boundary point q = (1, 0, 0) ≡ (0, 1, 0), is 12 cm⁻¹, with 49% of its kinetic energy on Br and 40% on Cu (23% on Cu1 and 17% on Cu2). Under 40 cm⁻¹ the fit can be off by tens of cm⁻¹, and can hide a weak instability. A mode can be low because its atoms are heavy, so these shares needn't show which atom is held most loosely.", "At 300 K its phonons are strongly damped. Heat then also shifts their frequencies, which is left out, and can change the value by a third or more. The widths and the four-phonon share may be too high, and the conductivity too low, since the crystal has stiff bonds, with phonons up to 3259 cm⁻¹, and where such bonds swing, as in a molecular ion, this method can overstate four-phonon scattering. Hydrogen's zero-point motion is large, and its effect on the force constants is left out. In our test, r²SCAN gave LiH 1.5 times its measured conductivity, and NaH 3 times a pressed pellet's.", "In its harmonic spectrum, by frozen waves, a mode at Γ or on the zone's boundary is too soft, beside the calculation's noise, to be sure of its frequency or that it's real.", "The remaining notes are on the crystal's structure and ground state.", "Without a U, the gap in r²SCAN of a compound with moments on an open d shell can be several times too narrow."]}, "run_times": {"this_property": ["Drawing of randomly displaced supercells: 3 s on 4 vCPUs (AMD EPYC).", "r²SCAN single point, 40 runs (spin-polarised): from 39 s (132 atoms, 4 k-points) to 3.7 min (220 atoms, 2×2×2 k-mesh) on 16 vCPUs (AMD EPYC), summing to 56 min.", "PBEsol+U single point, 4 runs (44 atoms, spin-polarised): from 13 s (18 k-points) to 93 s (96 k-points) on 16 vCPUs (AMD EPYC), summing to 3.0 min.", "PBEsol+U search for the lowest filling of the orbitals (44 atoms, 4 k-points, spin-polarised, light settings): 33 s on 4 vCPUs (AMD EPYC).", "PBEsol+U relaxation (44 atoms, 32 k-points, spin-polarised, 12 steps): 67 s on 16 vCPUs (AMD EPYC).", "PBEsol+U single point with band energies, 2 runs (44 atoms, 80 k-points, spin-polarised): 55 s (bands at 29 k-points) and 1.8 min (bands at 145 k-points) on 16 vCPUs (AMD EPYC).", "PBEsol+U DFPT permittivity and Born charges with their ground state (44 atoms, 80 k-points, further k-points of its own for the field's response, spin-polarised): 18 min on 16 vCPUs (AMD EPYC).", "phono3py and FourPhonon, phonon Boltzmann transport with three-phonon scattering and randomly sampled four-phonon processes, after a fit of force constants to given forces (22 atoms, 350 three-phonon q-points): 9.4 min on 16 vCPUs (AMD EPYC).", "Together these used 24 vCPU-hours."]}}